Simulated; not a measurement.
{"material": "amorphous SiO₂ on Si₃Ge", "family": "amorphous insulators on silicon, germanium and other cubic channels", "design": {"channel": "Si3Ge", "host": "Si", "guest": null, "share": 0.4, "nitrogen": 0}, "what": "one periodic stack of amorphous SiO₂ and Si₃Ge(001), with two interfaces", "formula": "Ge24O104Si108", "method": "A stack is periodic, with two abrupt interfaces on Si₃Ge(001), and has no native oxide, interlayer, hydrogen or fixed charge. The insulator has just enough extra anions to take the electrons of the faces' cut bonds. The channel is an unstrained, ordered cell of eight atoms, and not a random alloy. The insulator was melted and quenched between the faces by the learned potential PET-MAD, with every mass set to 25 u, under restraints that keep the channel whole, its back bonds free of anions, the anions apart and the film unpolarised. Then r²SCAN relaxed it for up to about eight steps at one k-point, with the channel's inner planes held, and lined up the two sides by the potentials at their atoms. The insulator's edges are medians over 6 cells of the glass alone, which PET-MAD quenched and r²SCAN relaxed. They are from PBE0 with 1/ε∞ of exact exchange, in one snapshot of PET-MAD's zero-point and 300 K vibrations. The channel's edges are HSE06's at r²SCAN's lattice, with the valence edge raised as spin–orbit coupling raises r²SCAN's. The code is our DFT code, but for the channel's lattice and spin–orbit shift and the glass's ε∞, which are VASP's.", "check_against_measurements": {"summary": "This method failed its check, against internal photoemission from one group on 12 channels and photoemission from seven groups on silicon. Between channels, a change in the insulator's conduction edge over the channel's valence edge was 0.68 eV off (root mean square), where 0.5 was allowed and predicting no change gives 0.70. A change of insulator was 0.69 eV off for electrons, against 0.64, and 0.87 for holes, against 0.92. Without silica, both were about twice as far off as predicting no change. Against internal photoemission, the conduction edges of insulators other than silica lay 0.5 eV too low on silicon, on average, and 0.5 eV too high on germanium. Barriers for holes were 0.7 eV too high on average, and Al₂O₃'s and HfO₂'s on silicon 0.9 to 2.3 eV too high. Nine of the alloy channels weren't compared, SiGe among them. The channel's gap, which the barrier for electrons subtracts, is unchecked, as are the density, the permittivity and the bonds.", "properties": {}}, "caveats": ["The potential feels no long-range field, and it sets where the ions near the interface end up, and so the interface's dipole. Melting eight pairs again in r²SCAN moved their mean barriers by up to 0.7 eV, and the standard errors leave that out.", "A stack has a gap if r²SCAN gives it over 0.3 eV at its one k-point. The others are averaged in, and the mean is unsound if they are the majority.", "By our own rule, a cell is partly crystallised if its cations' strongest Bragg peak is over half a perfect crystal's. Glassy ones have 0.15 to 0.4 of it, and some lie between.", "The hybrid's gaps of these glasses can miss those of real films by about 2 eV either way. Silica's is 9.9 eV against a measured 8.9 (Afanas'ev and Stesmans, 2000)."], "against_photoemission": "This very pair wasn't compared. In the check's SiO₂ on Si, the insulator's conduction edge over the channel's valence edge is 0.11 eV below the median of 3 series of measurements (whose values span 0.2 eV), and the barrier for holes is 1.13 eV above the median of 5 series of measurements (whose values span 0.5 eV). This design may miss by another amount.", "this_stack": {"electron_barrier_ev": 4.31, "hole_barrier_ev": 4.604, "r2scan_gap_at_one_k_point_ev": 0.258}, "mean_of_all_stacks": {"electron_barrier_ev": 3.341, "hole_barrier_ev": 5.574, "percent_with_a_gap": 80.0}, "partly_crystallised": false, "strongest_bragg_peak_of_the_cations": 0.26, "mean_atom_of_the_channel_faces": {"bonds_to_insulator_anions": 2.062, "bonds_to_insulator_cations": 0.0, "bonds_along_the_face": 0.0, "share_with_under_four_bonds": 0.0}, "largest_force_left_ev_angstrom": 0.065, "quench_ps": 13.8, "structure_from_learned_potential": {"lattice_angstrom": [[10.99, 0.0, 0.0], [0.0, 10.99, 0.0], [0.0, 0.0, 32.979]], "sites_fractional": [["Si", 0.9914, 0.9739, 0.4113], ["Si", 0.2748, 0.2698, 0.4126], ["Si", 0.0041, 0.4637, 0.4182], ["Si", 0.2445, 0.771, 0.4162], ["Si", 0.4744, 0.9521, 0.4198], ["Si", 0.7924, 0.2689, 0.4167], ["Si", 0.478, 0.4829, 0.4154], ["Si", 0.7763, 0.7719, 0.416], ["Ge", 0.1286, 0.3645, 0.3707], ["Si", 0.3862, 0.1168, 0.38], ["Ge", 0.1236, 0.8702, 0.3686], ["Si", 0.3675, 0.6274, 0.3779], ["Ge", 0.6328, 0.3725, 0.3796], ["Si", 0.8869, 0.1272, 0.3747], ["Ge", 0.6219, 0.8631, 0.3761], ["Si", 0.8878, 0.6188, 0.3809], ["Si", 0.0002, 0.2462, 0.3307], ["Ge", 0.2561, 0.0058, 0.3333], ["Si", 0.9948, 0.7414, 0.3325], ["Ge", 0.2511, 0.5036, 0.3325], ["Si", 0.5035, 0.2473, 0.336], ["Ge", 0.7489, 0.0014, 0.3347], ["Si", 0.4947, 0.7443, 0.3337], ["Ge", 0.7543, 0.503, 0.3359], ["Si", 0.1236, 0.1264, 0.2916], ["Si", 0.3764, 0.3736, 0.2916], ["Si", 0.1236, 0.6264, 0.2916], ["Si", 0.3764, 0.8736, 0.2916], ["Si", 0.6236, 0.1264, 0.2916], ["Si", 0.8764, 0.3736, 0.2916], ["Si", 0.6236, 0.6264, 0.2916], ["Si", 0.8764, 0.8736, 0.2916], ["Si", 0.9986, 0.0014, 0.2508], ["Si", 0.2514, 0.2486, 0.2508], ["Si", 0.9986, 0.5014, 0.2508], ["Si", 0.2514, 0.7486, 0.2508], ["Si", 0.4986, 0.0014, 0.2508], ["Si", 0.7514, 0.2486, 0.2508], ["Si", 0.4986, 0.5014, 0.2508], ["Si", 0.7514, 0.7486, 0.2508], ["Ge", 0.1236, 0.3736, 0.2092], ["Si", 0.3764, 0.1264, 0.2092], ["Ge", 0.1236, 0.8736, 0.2092], ["Si", 0.3764, 0.6264, 0.2092], ["Ge", 0.6236, 0.3736, 0.2092], ["Si", 0.8764, 0.1264, 0.2092], ["Ge", 0.6236, 0.8736, 0.2092], ["Si", 0.8764, 0.6264, 0.2092], ["Si", 0.9986, 0.2486, 0.1666], ["Ge", 0.2514, 0.0014, 0.1666], ["Si", 0.9986, 0.7486, 0.1666], ["Ge", 0.2514, 0.5014, 0.1666], ["Si", 0.4986, 0.2486, 0.1666], ["Ge", 0.7514, 0.0014, 0.1666], ["Si", 0.4986, 0.7486, 0.1666], ["Ge", 0.7514, 0.5014, 0.1666], ["Si", 0.1236, 0.1264, 0.125], ["Si", 0.3764, 0.3736, 0.125], ["Si", 0.1236, 0.6264, 0.125], ["Si", 0.3764, 0.8736, 0.125], ["Si", 0.6236, 0.1264, 0.125], ["Si", 0.8764, 0.3736, 0.125], ["Si", 0.6236, 0.6264, 0.125], ["Si", 0.8764, 0.8736, 0.125], ["Si", 0.0043, 0.0012, 0.0837], ["Si", 0.2529, 0.2508, 0.0818], ["Si", 0.002, 0.5031, 0.0845], ["Si", 0.2542, 0.7549, 0.0821], ["Si", 0.4922, 0.0029, 0.0833], ["Si", 0.7518, 0.249, 0.0847], ["Si", 0.495, 0.5055, 0.0832], ["Si", 0.7537, 0.7499, 0.0856], ["Ge", 0.128, 0.3829, 0.041], ["Si", 0.3745, 0.1275, 0.0381], ["Ge", 0.1143, 0.8669, 0.0399], ["Si", 0.3921, 0.6422, 0.039], ["Ge", 0.6109, 0.3639, 0.0434], ["Si", 0.8883, 0.1378, 0.0438], ["Ge", 0.623, 0.8701, 0.046], ["Si", 0.8981, 0.6491, 0.0444], ["Si", 0.9868, 0.2785, 0.999], ["Ge", 0.243, 0.9983, 0.9952], ["Si", 0.0041, 0.7003, 0.9817], ["Ge", 0.2448, 0.534, 0.0004], ["Si", 0.5295, 0.2164, 0.996], ["Ge", 0.7461, 0.0111, 0.0104], ["Si", 0.5493, 0.7331, 0.9951], ["Ge", 0.7563, 0.5064, 0.0161], ["O", 0.211, 0.2623, 0.4578], ["Si", 0.5722, 0.2293, 0.5338], ["Si", 0.6812, 0.2803, 0.767], ["O", 0.5841, 0.7642, 0.7593], ["Si", 0.4827, 0.0009, 0.51], ["O", 0.5036, 0.1442, 0.5015], ["O", 0.3156, 0.4914, 0.9551], ["O", 0.36, 0.8099, 0.7438], ["Si", 0.3749, 0.5159, 0.9113], ["O", 0.5436, 0.3675, 0.52], ["O", 0.8303, 0.9808, 0.7645], ["O", 0.852, 0.5693, 0.7158], ["O", 0.0008, 0.8524, 0.8242], ["O", 0.6805, 0.6893, 0.8937], ["Si", 0.9548, 0.7197, 0.8086], ["O", 0.3128, 0.9305, 0.6719], ["O", 0.1991, 0.0626, 0.949], ["O", 0.6144, 0.5127, 0.6069], ["Si", 0.1891, 0.3168, 0.7396], ["O", 0.8911, 0.3728, 0.4318], ["O", 0.0576, 0.9755, 0.4564], ["O", 0.6147, 0.5973, 0.7029], ["Si", 0.4946, 0.1854, 0.625], ["O", 0.8003, 0.0711, 0.8375], ["O", 0.3222, 0.382, 0.7433], ["O", 0.53, 0.3203, 0.6414], ["O", 0.7761, 0.9152, 0.9687], ["O", 0.7879, 0.2056, 0.7437], ["Si", 0.4485, 0.9057, 0.9342], ["O", 0.1513, 0.1213, 0.5433], ["Si", 0.8734, 0.2332, 0.6127], ["O", 0.4371, 0.583, 0.7653], ["O", 0.1002, 0.3444, 0.5219], ["O", 0.8496, 0.8557, 0.8972], ["O", 0.5205, 0.8119, 0.6842], ["O", 0.5347, 0.7934, 0.9505], ["O", 0.7247, 0.8488, 0.8303], ["Si", 0.6491, 0.8564, 0.5735], ["Si", 0.4474, 0.7278, 0.7739], ["Si", 0.2198, 0.9919, 0.5486], ["O", 0.1436, 0.2889, 0.6941], ["O", 0.4242, 0.7511, 0.8216], ["Si", 0.3709, 0.4629, 0.7816], ["O", 0.1961, 0.1818, 0.7591], ["Si", 0.2517, 0.1264, 0.8003], ["Si", 0.8926, 0.4756, 0.9404], ["O", 0.9464, 0.2517, 0.6541], ["Si", 0.0525, 0.1815, 0.6796], ["O", 0.7903, 0.9843, 0.4973], ["O", 0.5672, 0.9494, 0.547], ["O", 0.5232, 0.945, 0.4668], ["O", 0.9421, 0.1668, 0.5045], ["O", 0.1683, 0.0184, 0.8157], ["Si", 0.3797, 0.3076, 0.85], ["O", 0.0563, 0.6175, 0.8018], ["Si", 0.8446, 0.0776, 0.7278], ["Si", 0.0095, 0.3254, 0.8758], ["O", 0.8186, 0.0972, 0.6115], ["O", 0.7527, 0.4774, 0.9251], ["O", 0.7362, 0.7618, 0.4642], ["O", 0.521, 0.0308, 0.9259], ["O", 0.5026, 0.5288, 0.4627], ["O", 0.7571, 0.3244, 0.6055], ["Si", 0.6496, 0.5838, 0.9257], ["Si", 0.7452, 0.9741, 0.8051], ["O", 0.8806, 0.7379, 0.7679], ["O", 0.7251, 0.4127, 0.675], ["Si", 0.5496, 0.6054, 0.5789], ["Si", 0.5069, 0.0822, 0.7649], ["O", 0.0539, 0.2245, 0.9616], ["O", 0.9977, 0.831, 0.9601], ["O", 0.7733, 0.0296, 0.687], ["O", 0.2077, 0.8036, 0.8507], ["Si", 0.2623, 0.031, 0.6404], ["O", 0.6925, 0.273, 0.8159], ["O", 0.7056, 0.9009, 0.6155], ["O", 0.6794, 0.1899, 0.8945], ["O", 0.5049, 0.2557, 0.9492], ["O", 0.644, 0.1258, 0.9929], ["O", 0.3881, 0.0777, 0.7929], ["O", 0.1656, 0.7597, 0.459], ["O", 0.5092, 0.2008, 0.5763], ["Si", 0.893, 0.9156, 0.9386], ["Si", 0.0418, 0.2172, 0.5368], ["O", 0.1004, 0.481, 0.4568], ["O", 0.3369, 0.4011, 0.8845], ["O", 0.6112, 0.0159, 0.7908], ["O", 0.2492, 0.9674, 0.5957], ["Si", 0.1148, 0.9179, 0.8467], ["O", 0.3432, 0.9824, 0.5219], ["O", 0.751, 0.1882, 0.4558], ["O", 0.5577, 0.7441, 0.5876], ["Si", 0.7595, 0.204, 0.8531], ["O", 0.5529, 0.2182, 0.7535], ["O", 0.3597, 0.1434, 0.6361], ["O", 0.7589, 0.785, 0.7028], ["O", 0.45, 0.3811, 0.8136], ["O", 0.6478, 0.6214, 0.9772], ["Si", 0.0794, 0.8543, 0.4849], ["O", 0.3357, 0.6397, 0.889], ["O", 0.8849, 0.3931, 0.9837], ["O", 0.0022, 0.7616, 0.6956], ["O", 0.6883, 0.421, 0.7531], ["O", 0.9386, 0.0538, 0.9375], ["Si", 0.4121, 0.8914, 0.7059], ["O", 0.3526, 0.8693, 0.4239], ["Si", 0.725, 0.0267, 0.6414], ["O", 0.4681, 0.5749, 0.5411], ["O", 0.4744, 0.015, 0.7226], ["O", 0.0634, 0.4028, 0.8394], ["Si", 0.8014, 0.1317, 0.4981], ["O", 0.3613, 0.9071, 0.9739], ["Si", 0.1126, 0.4845, 0.8029], ["O", 0.087, 0.2087, 0.8884], ["O", 0.9181, 0.6148, 0.9528], ["O", 0.948, 0.7958, 0.4963], ["Si", 0.8874, 0.7175, 0.7186], ["O", 0.9696, 0.2515, 0.577], ["O", 0.9842, 0.1049, 0.7148], ["Si", 0.4516, 0.4716, 0.5045], ["O", 0.8755, 0.8825, 0.4171], ["O", 0.5223, 0.5212, 0.9167], ["Si", 0.1811, 0.3853, 0.4841], ["O", 0.3987, 0.868, 0.8907], ["O", 0.5918, 0.0892, 0.6415], ["Si", 0.5424, 0.1688, 0.9101], ["Si", 0.8073, 0.8373, 0.4998], ["O", 0.3798, 0.3727, 0.421], ["O", 0.7156, 0.1942, 0.5326], ["O", 0.1386, 0.645, 0.9825], ["Si", 0.6573, 0.3895, 0.634], ["O", 0.9968, 0.4251, 0.9125], ["O", 0.2565, 0.5079, 0.8084], ["O", 0.2631, 0.2403, 0.8311], ["O", 0.0922, 0.4062, 0.7616], ["Si", 0.0762, 0.1013, 0.9231], ["O", 0.7487, 0.7951, 0.5432], ["O", 0.1358, 0.8875, 0.5285], ["Si", 0.3418, 0.7628, 0.8622], ["O", 0.8729, 0.2858, 0.8657], ["O", 0.0894, 0.9807, 0.8894], ["O", 0.3082, 0.4432, 0.5018], ["O", 0.8687, 0.6687, 0.8458], ["Si", 0.6233, 0.7427, 0.7119], ["Si", 0.7791, 0.7665, 0.8668], ["O", 0.4602, 0.2037, 0.8717], ["O", 0.1319, 0.0879, 0.652], ["Si", 0.7237, 0.5026, 0.7141]]}, "structure_after_r2scan": {"lattice_angstrom": [[10.99, 0.0, 0.0], [0.0, 10.99, 0.0], [0.0, 0.0, 32.979]], "sites_fractional": [["Si", 0.9861, 0.9715, 0.4111], ["Si", 0.2696, 0.2663, 0.4119], ["Si", 0.9958, 0.459, 0.4179], ["Si", 0.2399, 0.7685, 0.4151], ["Si", 0.4684, 0.9476, 0.4203], ["Si", 0.7845, 0.266, 0.4162], ["Si", 0.4705, 0.4802, 0.4158], ["Si", 0.7722, 0.7696, 0.4145], ["Ge", 0.1243, 0.3635, 0.3704], ["Si", 0.3836, 0.114, 0.3805], ["Ge", 0.1198, 0.8702, 0.3681], ["Si", 0.3641, 0.6258, 0.3779], ["Ge", 0.6277, 0.3727, 0.3797], ["Si", 0.8836, 0.1271, 0.3749], ["Ge", 0.617, 0.8625, 0.3758], ["Si", 0.886, 0.617, 0.3809], ["Si", 0.9975, 0.2442, 0.3302], ["Ge", 0.2554, 0.0046, 0.3329], ["Si", 0.9928, 0.7398, 0.332], ["Ge", 0.2493, 0.5019, 0.3322], ["Si", 0.5009, 0.2457, 0.3358], ["Ge", 0.7475, 0.0002, 0.3345], ["Si", 0.4919, 0.7426, 0.3333], ["Ge", 0.7531, 0.5013, 0.3355], ["Si", 0.1236, 0.1264, 0.2916], ["Si", 0.3764, 0.3736, 0.2916], ["Si", 0.1236, 0.6264, 0.2916], ["Si", 0.3764, 0.8736, 0.2916], ["Si", 0.6236, 0.1264, 0.2916], ["Si", 0.8764, 0.3736, 0.2916], ["Si", 0.6236, 0.6264, 0.2916], ["Si", 0.8764, 0.8736, 0.2916], ["Si", 0.9986, 0.0014, 0.2508], ["Si", 0.2514, 0.2486, 0.2508], ["Si", 0.9986, 0.5014, 0.2508], ["Si", 0.2514, 0.7486, 0.2508], ["Si", 0.4986, 0.0014, 0.2508], ["Si", 0.7514, 0.2486, 0.2508], ["Si", 0.4986, 0.5014, 0.2508], ["Si", 0.7514, 0.7486, 0.2508], ["Ge", 0.1236, 0.3736, 0.2092], ["Si", 0.3764, 0.1264, 0.2092], ["Ge", 0.1236, 0.8736, 0.2092], ["Si", 0.3764, 0.6264, 0.2092], ["Ge", 0.6236, 0.3736, 0.2092], ["Si", 0.8764, 0.1264, 0.2092], ["Ge", 0.6236, 0.8736, 0.2092], ["Si", 0.8764, 0.6264, 0.2092], ["Si", 0.9986, 0.2486, 0.1666], ["Ge", 0.2514, 0.0014, 0.1666], ["Si", 0.9986, 0.7486, 0.1666], ["Ge", 0.2514, 0.5014, 0.1666], ["Si", 0.4986, 0.2486, 0.1666], ["Ge", 0.7514, 0.0014, 0.1666], ["Si", 0.4986, 0.7486, 0.1666], ["Ge", 0.7514, 0.5014, 0.1666], ["Si", 0.1236, 0.1264, 0.125], ["Si", 0.3764, 0.3736, 0.125], ["Si", 0.1236, 0.6264, 0.125], ["Si", 0.3764, 0.8736, 0.125], ["Si", 0.6236, 0.1264, 0.125], ["Si", 0.8764, 0.3736, 0.125], ["Si", 0.6236, 0.6264, 0.125], ["Si", 0.8764, 0.8736, 0.125], ["Si", 0.0017, 0.0026, 0.0846], ["Si", 0.2505, 0.2513, 0.0822], ["Si", 0.0008, 0.5042, 0.0845], ["Si", 0.2508, 0.7569, 0.0827], ["Si", 0.489, 0.003, 0.0839], ["Si", 0.7468, 0.2508, 0.0847], ["Si", 0.4937, 0.5039, 0.0832], ["Si", 0.7525, 0.7514, 0.0857], ["Ge", 0.1216, 0.3797, 0.0412], ["Si", 0.3648, 0.1219, 0.0382], ["Ge", 0.0994, 0.8585, 0.0413], ["Si", 0.3836, 0.6382, 0.0398], ["Ge", 0.6026, 0.36, 0.0418], ["Si", 0.8803, 0.1342, 0.0448], ["Ge", 0.616, 0.8669, 0.0468], ["Si", 0.8988, 0.6532, 0.0445], ["Si", 0.9775, 0.2737, 0.0008], ["Ge", 0.2282, 0.9896, 0.9968], ["Si", 0.99, 0.6909, 0.9811], ["Ge", 0.2328, 0.532, 0.0015], ["Si", 0.5198, 0.2084, 0.9966], ["Ge", 0.7378, 0.0081, 0.0114], ["Si", 0.5399, 0.728, 0.9973], ["Ge", 0.7521, 0.5033, 0.0205], ["O", 0.2006, 0.2554, 0.4562], ["Si", 0.5589, 0.221, 0.5337], ["Si", 0.66, 0.2634, 0.7673], ["O", 0.5591, 0.7491, 0.7604], ["Si", 0.4721, 0.9892, 0.5109], ["O", 0.4893, 0.133, 0.5027], ["O", 0.2909, 0.4799, 0.9553], ["O", 0.3358, 0.7953, 0.7435], ["Si", 0.3583, 0.505, 0.913], ["O", 0.5323, 0.3572, 0.5174], ["O", 0.8021, 0.963, 0.7642], ["O", 0.8312, 0.5573, 0.7199], ["O", 0.9801, 0.8419, 0.8256], ["O", 0.6622, 0.6777, 0.8961], ["Si", 0.9329, 0.7087, 0.8109], ["O", 0.2936, 0.9171, 0.6718], ["O", 0.1821, 0.0489, 0.9498], ["O", 0.5923, 0.4914, 0.6079], ["Si", 0.1624, 0.3049, 0.7415], ["O", 0.8832, 0.369, 0.432], ["O", 0.0523, 0.9694, 0.4563], ["O", 0.5938, 0.5812, 0.7044], ["Si", 0.4801, 0.1696, 0.6249], ["O", 0.7766, 0.0539, 0.8371], ["O", 0.2971, 0.3665, 0.745], ["O", 0.5214, 0.2968, 0.6459], ["O", 0.7624, 0.9058, 0.971], ["O", 0.7661, 0.1881, 0.7439], ["Si", 0.4305, 0.8935, 0.9361], ["O", 0.1356, 0.1066, 0.5427], ["Si", 0.8576, 0.2169, 0.6123], ["O", 0.4112, 0.5695, 0.7666], ["O", 0.0902, 0.3308, 0.5219], ["O", 0.8258, 0.8506, 0.8986], ["O", 0.4996, 0.7952, 0.685], ["O", 0.5208, 0.785, 0.9525], ["O", 0.6997, 0.8334, 0.8319], ["Si", 0.6417, 0.8416, 0.5725], ["Si", 0.4214, 0.7146, 0.7745], ["Si", 0.2067, 0.9786, 0.5484], ["O", 0.1196, 0.2732, 0.6961], ["O", 0.3957, 0.743, 0.8217], ["Si", 0.3472, 0.4482, 0.7828], ["O", 0.1633, 0.1722, 0.7628], ["Si", 0.2277, 0.1155, 0.8023], ["Si", 0.8756, 0.4652, 0.9414], ["O", 0.9277, 0.2336, 0.6543], ["Si", 0.032, 0.1642, 0.6806], ["O", 0.7788, 0.9779, 0.4954], ["O", 0.556, 0.9367, 0.5479], ["O", 0.516, 0.9363, 0.4675], ["O", 0.9288, 0.1599, 0.5036], ["O", 0.1482, 0.0063, 0.8188], ["Si", 0.3624, 0.2941, 0.8512], ["O", 0.0357, 0.6077, 0.8037], ["Si", 0.8217, 0.0597, 0.7278], ["Si", 0.9889, 0.3101, 0.8762], ["O", 0.8021, 0.0812, 0.6106], ["O", 0.7338, 0.4662, 0.9282], ["O", 0.7278, 0.7564, 0.4621], ["O", 0.5004, 0.02, 0.9281], ["O", 0.4911, 0.5254, 0.4634], ["O", 0.7419, 0.3089, 0.6062], ["Si", 0.6333, 0.575, 0.9291], ["Si", 0.7191, 0.9566, 0.8054], ["O", 0.8526, 0.7241, 0.7715], ["O", 0.7148, 0.4047, 0.675], ["Si", 0.5339, 0.5864, 0.5795], ["Si", 0.4831, 0.0671, 0.7652], ["O", 0.0416, 0.2158, 0.9634], ["O", 0.9818, 0.8218, 0.9597], ["O", 0.7514, 0.0156, 0.6864], ["O", 0.1842, 0.7926, 0.8555], ["Si", 0.2449, 0.0179, 0.6402], ["O", 0.672, 0.2572, 0.8162], ["O", 0.6966, 0.8809, 0.6152], ["O", 0.6605, 0.1743, 0.8949], ["O", 0.4894, 0.2457, 0.9498], ["O", 0.6365, 0.1212, 0.9922], ["O", 0.3619, 0.0669, 0.7919], ["O", 0.1574, 0.7515, 0.457], ["O", 0.4961, 0.2011, 0.5769], ["Si", 0.8763, 0.908, 0.9396], ["Si", 0.0285, 0.2051, 0.5366], ["O", 0.0877, 0.4734, 0.4576], ["O", 0.3276, 0.3883, 0.8862], ["O", 0.5841, 0.9989, 0.7921], ["O", 0.2311, 0.9541, 0.5957], ["Si", 0.0921, 0.9064, 0.8493], ["O", 0.3327, 0.9716, 0.5231], ["O", 0.7388, 0.1856, 0.4551], ["O", 0.5557, 0.7243, 0.585], ["Si", 0.7389, 0.1867, 0.8532], ["O", 0.5314, 0.2022, 0.754], ["O", 0.3435, 0.1292, 0.635], ["O", 0.7368, 0.7704, 0.7051], ["O", 0.4295, 0.367, 0.814], ["O", 0.6395, 0.6169, 0.9799], ["Si", 0.0711, 0.845, 0.4834], ["O", 0.3184, 0.6252, 0.8889], ["O", 0.8748, 0.3891, 0.986], ["O", 0.9827, 0.7508, 0.7004], ["O", 0.6667, 0.4033, 0.7531], ["O", 0.9204, 0.0473, 0.9402], ["Si", 0.3913, 0.8758, 0.706], ["O", 0.3443, 0.8684, 0.4252], ["Si", 0.7088, 0.0085, 0.6402], ["O", 0.4492, 0.5575, 0.5427], ["O", 0.454, 0.9991, 0.7229], ["O", 0.039, 0.3899, 0.8398], ["Si", 0.788, 0.1251, 0.4969], ["O", 0.3426, 0.8933, 0.9754], ["Si", 0.0889, 0.4736, 0.804], ["O", 0.0709, 0.198, 0.89], ["O", 0.9074, 0.6041, 0.9514], ["O", 0.9386, 0.7888, 0.494], ["Si", 0.8674, 0.7061, 0.7218], ["O", 0.9553, 0.2365, 0.577], ["O", 0.9619, 0.0866, 0.7151], ["Si", 0.4378, 0.4619, 0.5039], ["O", 0.8687, 0.8824, 0.417], ["O", 0.5033, 0.5158, 0.9223], ["Si", 0.1684, 0.3752, 0.4838], ["O", 0.3824, 0.853, 0.8925], ["O", 0.5727, 0.0642, 0.6375], ["Si", 0.5236, 0.1561, 0.9111], ["Si", 0.7981, 0.8311, 0.4979], ["O", 0.3729, 0.3697, 0.4214], ["O", 0.7021, 0.1842, 0.5321], ["O", 0.1275, 0.6422, 0.9826], ["Si", 0.6431, 0.3727, 0.6355], ["O", 0.9736, 0.4079, 0.9129], ["O", 0.2333, 0.4919, 0.8101], ["O", 0.2435, 0.2284, 0.8333], ["O", 0.0671, 0.3984, 0.7622], ["Si", 0.0583, 0.0923, 0.9253], ["O", 0.7424, 0.7884, 0.5413], ["O", 0.1274, 0.8726, 0.5274], ["Si", 0.3204, 0.7513, 0.8638], ["O", 0.8552, 0.2642, 0.8654], ["O", 0.0626, 0.9703, 0.8914], ["O", 0.295, 0.4336, 0.5007], ["O", 0.8509, 0.6593, 0.8492], ["Si", 0.6016, 0.7266, 0.7133], ["Si", 0.7584, 0.7564, 0.869], ["O", 0.4416, 0.1879, 0.8722], ["O", 0.1154, 0.075, 0.6527], ["Si", 0.7051, 0.4891, 0.7153]]}, "definitions": "The barrier for holes is the channel's valence edge less the insulator's, and that for electrons is the insulator's conduction edge less the channel's. By our own rule, the glass's valence edge passes over one filled level for every 20 anions, which in oxides usually puts it 0.2 to 0.7 eV under the highest, and with nitrogen can put it further. Its conduction edge passes over up to as many empty levels that are spread over fewer than ten atoms.", "run_times": ["r²SCAN and HSE06 on the channel's crystal in our DFT code (8 atoms): 120 s on 16 vCPUs (Intel Xeon).", "melt, quench and vibrations of the glass with PET-MAD, 6 runs (117 atoms): 2,438 to 2,602 s each on 4 vCPUs (AMD EPYC).", "r²SCAN relaxation of the glass in our DFT code, 6 runs (117 atoms): 114 to 294 s each on 16 vCPUs (AMD EPYC, Intel Xeon).", "levels of the glass in our DFT code, once with HSE06 and twice with dielectric-dependent PBE0, 6 runs (117 atoms): 205 to 374 s each on 16 vCPUs (AMD EPYC, Intel Xeon).", "melt and quench of the insulator on the channel with PET-MAD, 10 runs (236 atoms): 714 to 3,580 s each on 16 vCPUs (AMD EPYC, Intel Xeon).", "r²SCAN relaxation of the stack in our DFT code, 10 runs (236 atoms): 109 to 450 s each on 16 vCPUs (AMD EPYC, Intel Xeon)."]}